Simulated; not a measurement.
{"title": "Selective deposition: binding and first reactions of Mo(CO)₆ [hexacarbonylmolybdenum] on α-cristobalite SiO₂(101) with 4.9 single silanols per nm²", "notation": "A star marks what is bound to the surface. CO is carbonyl.", "series": [{"series": "Selective deposition: Mo(CO)₆ [hexacarbonylmolybdenum] on each surface", "what_changes": "the surface"}, {"series": "Selective deposition: each precursor on α-cristobalite SiO₂(101) with 4.9 single silanols per nm²", "what_changes": "the precursor"}], "method": {"slab": "The slab was cut from the bulk crystal, with two sheets of tetrahedra. Its lowest layers are held at the bulk's places, and their cut bonds are capped with H. Its top was annealed with the learned potential PET-MAD-S 1.6, and r²SCAN+rVV10 then chose among several forms. For this record DFT relaxed all but the 40 held atoms of the slab's 112 (Si₃₂H₁₆O₆₄), in a periodic cell of 12.86 by 12.86 Å at 99° (1.63 nm²) that is 30 Å high.", "dft": "Plane-wave PAW DFT, with a cutoff of 540 eV (around which the plane waves fade out), the Γ point alone, Gaussian smearing of 0.01 eV and a dipole correction. Each gas is one molecule in a box, at the same cutoff. Structures were converged on r²SCAN+rVV10's own forces, to 0.03 eV/Å unless a doubt says otherwise, by our optimiser, in which a learned potential only chooses the next point. Each energy is then a single point with a search for lower electronic states, magnetic ones included. The values in HSE06-D3(BJ), optB88-vdW, rev-vdW-DF2 and ωB97M-V are such single points on r²SCAN+rVV10's structures, and not those methods' own minima or saddles.", "search_for_poses": "Poses of the whole molecule were proposed by the learned potential PET-MAD-S 1.6.0 and another learned potential, from 240 starts and by brief heating. DFT relaxed 6 of the lowest. The bound state is the lowest that stayed whole, of those and of the reactions' own starts, and a lower one may exist.", "search_for_reactions": "The sorts of reaction were chosen by rule, from the molecule's groups and the face's sites. Each was searched with the potential PET-MAD (PET-MAD-S 1.6, learned from r²SCAN without spin), with D3(BJ) added, from many docked starts at a few sites of each kind and from the lowest poses, by climbing from half-made bonds and by driving them. A second search with a learned potential proposed further paths. DFT followed the likeliest paths of the likeliest sorts, going by their tops and by how firmly their products are held. A product is its own path's, and a lower one may lie at another site. A saddle has a negative curvature in DFT, and was followed down on both sides. No barrier was searched for between the gas, the bound state and a path's own start. A lower path, or another reaction altogether, may exist.", "warnings": "The optimiser's points go through the program's interface for dynamics, which can warn of a trajectory's energy whenever the search jumps to an unrelated structure. A real change of electronic state at a given structure shows against its single point, and is then listed as a doubt.", "states": "All of these are r²SCAN+rVV10's, unless a key names another method. An atom's number is its place in the cell, and a bonded neighbour is any atom within about 1.3 times the sum of the covalent radii, which at a saddle can be a mere contact. Energies count from the surface before the step, with any arriving gas far away. An imaginary wavenumber is from DFT's curvature along a direction that the optimiser's model gave, so its size is a lower limit. A slab's gap and edges are those of the whole thin slab at its k-points, surface states and underside included, so they aren't the material's own. Where a molecule has no bound empty level, its LUMO is a state of its box. The dipole is the whole cell's, and is positive where its positive end is on top. Lists of vibrations hold the other atoms still, and so can give a smaller imaginary one. Positions are those of the molecule and the atoms that hold it, with the vacuum along +z."}, "known_errors": ["This method's transition states missed our check against measurements: r²SCAN+rVV10 put 18 of 19, mostly of small molecules on silicon and metals, lower against the gas than experiments do, and was off by 0.38 eV on average (76% of their mean size, or 3.7 decades in a rate at 250 °C), and rev-vdW-DF2 by 0.30 eV (59%). A second check judged r²SCAN+rVV10's mean errors by pass marks that we fixed beforehand. Its measurements are mostly of small molecules, and its desorptions mostly of weakly bound ones, near 200 K. The 55 free-energy barriers to desorption from metals were 22% off, mostly too high, which passes, but is no better than guessing one value for all (rev-vdW-DF2 was 30% off, mostly too low, and misses). Without Au and Ag r²SCAN+rVV10's error is 32%, which would miss. The 31 on bare oxides and graphite were 18% off, which passes (rev-vdW-DF2 was 29% off, and misses). The 20 prefactors of desorption were 1.5 decades off, mostly too high, which only just passes, but is no better than guessing one value for all. The 16 free-energy barriers to a first reaction on metals were 26% off, mostly too low, which misses (rev-vdW-DF2 was 26% off, mostly too low, and misses). The 14 free-energy barriers to a layer's decomposition on metals were 51% off, mostly too high, which misses, and is no better than guessing one value for all (rev-vdW-DF2 was 50% off, and misses). The worst was four times too high, in a perfect layer that left its fragments no free site, and 3 more layers gave no value. The 10 chances that a precursor reacts at a collision were 4.2 decades off, too high in 8, which misses, and is no better than guessing one value for all (rev-vdW-DF2 was 4.0 decades off, too high in 8, and misses). About half of those references are our estimates from the dose that saturates a face, whereas the calculation is for its best site. The 12 chances that H₂ or CH₄ reacts at a collision with a metal were 1.6 decades off, too high in 12, which passes (rev-vdW-DF2 was 1.0 decades off, too high in 10, and passes). The 43 full layers' densities were 27% off, which misses. On metals the outcome was right for 42 of 43 molecules that react on heating, and 18 of 27 that leave whole, which misses. Another 5 of its slowest cases hadn't ended. No rate was checked for a precursor of Mo, Ru or Hf, on a native oxide, or for any precursor on a layer.", "In r²SCAN+rVV10, 39 bound states moved by 0.02 eV on average (1% of the binding), and by 0.2 eV at most. The tops of 34 fastest reactions moved by 0.11 eV (11% of the barrier): four were lower by 0.1 to 0.5 eV, and three were higher, the worst by 0.8 and 1.2 eV. Once a slower reaction's top fell by 0.5 eV, which made it the fastest. Both searches share their potentials and their rules for sites, so they can miss the same path.", "Outside the rates, energies are electronic ones, extrapolated to no smearing, with no zero-point, thermal or entropy terms and no spin–orbit coupling. They hold for this slab and coverage, and the slab's size wasn't varied for this case.", "The face is one ideal slab, without steps, defects or impurities other than any that its description names, and it carries one such molecule in each cell.", "These are calculated steps on ideal slabs, and no forecast of whether or where a film grows, even where the methods agree. A rule that we built on such steps called 22 of 50 published cases of selective deposition rightly (44%), where always saying “no selectivity” gets 25."], "binding": {"value": {"quantity": "adsorption energy, which is negative where it binds. With its sign turned it's the barrier to desorption, if none lies in the way of adsorption", "eV": {"r²SCAN+rVV10": -0.55, "HSE06-D3(BJ)": -0.61, "optB88-vdW": -0.67, "rev-vdW-DF2": -0.43, "ωB97M-V": -0.57}, "agreement": "The slab's 5 methods with dispersion agree on the sign, and span 0.24 eV, or 44% of r²SCAN+rVV10's value."}, "relaxed_poses_above_the_lowest_in_r²SCAN+rVV10_eV": "0.00, 0.00, 0.01, 0.02, 0.02, 0.04. These are the relaxations' own energies, before any search for a lower magnetic state.", "held_by": "no bond or hydrogen bond, going by distances", "shortest_distances_Å": {"its O to the face's H": 2.53}, "states": {"the surface alone": {"bonded_neighbours_Å": {"Si83": "O87 1.62, O77 1.62, O59 1.62, O107 1.63", "H110": "O106 0.96"}, "bader_charges_e": {"Si83": 3.35, "H110": 0.62}, "gap_eV": {"r²SCAN+rVV10": 6.72, "HSE06-D3(BJ)": 7.77}, "band_edges_from_the_vacuum_eV": {"r²SCAN+rVV10": {"highest_filled": -8.31, "lowest_empty": -1.59}, "HSE06-D3(BJ)": {"highest_filled": -9.17, "lowest_empty": -1.4}}, "dipole_e_Å": -0.08}, "the free molecule": {"bonded_neighbours_Å": {"Mo113": "C122 2.05, C114 2.05, C120 2.05, C118 2.05, C116 2.05, C124 2.05", "O115": "C114 1.14", "O123": "C122 1.14"}, "bader_charges_e": {"Mo113": 1.45, "O115": -1.18, "O123": -1.18}, "homo_lumo_gap_eV": {"r²SCAN+rVV10": 3.91, "HSE06-D3(BJ)": 4.64}}, "the bound molecule": {"bonded_neighbours_Å": {"Si83": "O77 1.62, O87 1.62, O59 1.62, O107 1.63", "H110": "O106 0.96", "Mo113": "C114 2.05, C120 2.05, C116 2.05, C122 2.06, C124 2.06, C118 2.06", "O115": "C114 1.14", "O123": "C122 1.14"}, "bader_charges_e": {"Si83": 3.35, "H110": 0.62, "Mo113": 1.46, "O115": -1.19, "O123": -1.19, "sum over the atoms from the gas": -0.01}, "gap_eV": {"r²SCAN+rVV10": 3.83, "HSE06-D3(BJ)": 4.56}, "dipole_e_Å": -0.1}}, "vibrations": {"method": "r²SCAN+rVV10, harmonic, with imaginary wavenumbers written as negative", "moving_atoms": "C6MoO6", "zero_point_energy_less_the_reactants_eV": 0.01, "wavenumbers_per_cm": [2161, 2064, 2062, 2046, 2033, 2025, 621, 619, 617, 529, 528, 527, 486, 485, 484, 424, 412, 407, 392, 390, 388, 343, 341, 340, 103, 94, 87, 84, 81, 77, 66, 63, 57, 40, 35, 27, 24, 18, 14]}, "positions_Å": "O59 8.95 7.95 11.58; O77 7.41 9.93 12.40; Si83 8.73 9.07 12.74; O87 10.00 10.07 12.82; O106 13.76 14.80 14.18; O107 8.44 8.34 14.17; H110 14.18 13.99 14.47; Mo113 10.57 10.57 16.92; C114 11.84 12.09 16.39; O115 12.55 12.94 16.10; C116 11.92 9.89 18.30; O117 12.67 9.52 19.08; C118 11.45 9.34 15.53; O119 11.96 8.62 14.80; C120 9.73 11.75 18.37; O121 9.27 12.41 19.19; C122 9.16 11.27 15.59; O123 8.35 11.67 14.90; C124 9.28 9.03 17.37; O125 8.57 8.17 17.58"}, "reactions": [{"sort": "loss of its CO to the gas", "equation": "Mo(CO)₆ → Mo(CO)₅* + CO", "reacting_bonds": {"where_the_path's_search_began": "at an OH bonded to one Si", "bonds_to_form": ["Mo113–O100"], "bonds_to_break": ["Mo113–C114"]}, "outcome": "One saddle was found on the path.", "values": [{"quantity": "barrier, from the bound molecule to the highest saddle", "eV": {"r²SCAN+rVV10": 1.31, "HSE06-D3(BJ)": 1.34, "optB88-vdW": 1.29, "rev-vdW-DF2": 1.33, "ωB97M-V": 1.32}, "agreement": "The slab's 5 methods with dispersion span 0.05 eV, or 4% of r²SCAN+rVV10's value."}, {"quantity": "energy of the highest saddle, from the reactants apart", "eV": {"r²SCAN+rVV10": 0.76, "HSE06-D3(BJ)": 0.73, "optB88-vdW": 0.62, "rev-vdW-DF2": 0.9, "ωB97M-V": 0.75}, "agreement": "The slab's 5 methods with dispersion agree on the sign, and span 0.28 eV, or 37% of r²SCAN+rVV10's value."}, {"quantity": "reaction energy with all the products on the surface, from the reactants apart", "eV": {"r²SCAN+rVV10": 0.25, "HSE06-D3(BJ)": 0.14, "optB88-vdW": 0.08, "rev-vdW-DF2": 0.4, "ωB97M-V": 0.11}, "agreement": "The slab's 5 methods with dispersion agree on the sign, and span 0.32 eV, or 128% of r²SCAN+rVV10's value."}, {"quantity": "reaction energy with the by-product in the gas, from the reactants apart", "eV": {"r²SCAN+rVV10": 0.44, "HSE06-D3(BJ)": 0.34, "optB88-vdW": 0.31, "rev-vdW-DF2": 0.55, "ωB97M-V": 0.31}, "agreement": "The slab's 5 methods with dispersion agree on the sign, and span 0.24 eV, or 55% of r²SCAN+rVV10's value."}, {"quantity": "desorption energy of the by-product, which includes the surface's relaxation afterwards, with no barrier searched for", "eV": {"r²SCAN+rVV10": 0.19, "HSE06-D3(BJ)": 0.2, "optB88-vdW": 0.24, "rev-vdW-DF2": 0.16, "ωB97M-V": 0.2}, "agreement": "The slab's 5 methods with dispersion agree on the sign, and span 0.08 eV, or 42% of r²SCAN+rVV10's value."}], "states": [{"state": "the path's start", "is": "a minimum", "energy_eV": -0.52, "lengths_Å": {"Mo113–O100": 4.21, "Mo113–C114": 2.06}, "bonded_neighbours_Å": {"O100": "H104 0.97, Si76 1.63", "Mo113": "C122 2.04, C124 2.05, C118 2.05, C120 2.06, C116 2.06, C114 2.06", "C114": "O115 1.14, Mo113 2.06"}, "bader_charges_e": {"O100": -1.46, "Mo113": 1.46, "C114": 0.95, "sum over the atoms from the gas": -0.01}, "gap_eV": {"r²SCAN+rVV10": 3.79, "HSE06-D3(BJ)": 4.53}, "dipole_e_Å": -0.01}, {"state": "the saddle", "is": "a saddle", "energy_eV": 0.76, "lengths_Å": {"Mo113–O100": 2.72, "Mo113–C114": 2.83}, "angles_deg": {"C114–Mo113–O100": 65}, "imaginary_wavenumber_per_cm": 112, "bonded_neighbours_Å": {"O100": "H104 0.97, Si76 1.64", "Mo113": "C124 1.93, C120 2.02, C122 2.05, C116 2.05, C118 2.05", "C114": "O115 1.13"}, "bader_charges_e": {"O100": -1.46, "Mo113": 1.46, "C114": 1.13}, "gap_eV": {"r²SCAN+rVV10": 2.59, "HSE06-D3(BJ)": 3.3}, "dipole_e_Å": -0.29}, {"state": "the path's end", "is": "a minimum", "energy_eV": 0.25, "lengths_Å": {"Mo113–O100": 2.33, "Mo113–C114": 4.95}, "bonded_neighbours_Å": {"O100": "H104 0.97, Si76 1.65, Mo113 2.33", "Mo113": "C124 1.96, C120 2.01, C122 2.04, C116 2.05, C118 2.07, O100 2.33", "C114": "O115 1.13"}, "bader_charges_e": {"O100": -1.46, "Mo113": 1.47, "C114": 1.23}, "gap_eV": {"r²SCAN+rVV10": 2.81, "HSE06-D3(BJ)": 3.54}, "dipole_e_Å": -0.41}, {"state": "the surface after the step", "is": "a minimum", "lengths_Å": {"Mo113–O100": 2.33}, "bonded_neighbours_Å": {"O100": "H104 0.98, Si76 1.65, Mo113 2.33", "Mo113": "C124 1.96, C120 2.01, C122 2.04, C116 2.05, C118 2.07, O100 2.33"}, "bader_charges_e": {"O100": -1.46, "Mo113": 1.46}, "gap_eV": {"r²SCAN+rVV10": 2.82, "HSE06-D3(BJ)": 3.55}, "band_edges_from_the_vacuum_eV": {"r²SCAN+rVV10": {"highest_filled": -6.1, "lowest_empty": -3.28}, "HSE06-D3(BJ)": {"highest_filled": -6.46, "lowest_empty": -2.91}}, "dipole_e_Å": -0.41}, {"state": "the leaving gas", "is": "a molecule of CO", "bonded_neighbours_Å": {"C114": "O115 1.13"}, "bader_charges_e": {"C114": 1.21}, "homo_lumo_gap_eV": {"r²SCAN+rVV10": 7.82, "HSE06-D3(BJ)": 9.19}}], "vibrations_at_its_top": {"method": "r²SCAN+rVV10, harmonic, with imaginary wavenumbers written as negative", "moving_atoms": "C6HMoO6", "zero_point_energy_less_the_reactants_eV": -0.03, "wavenumbers_per_cm": [3682, 2146, 2109, 2039, 2001, 1996, 1968, 885, 641, 615, 610, 571, 551, 542, 504, 481, 433, 413, 409, 391, 387, 374, 365, 342, 272, 154, 125, 109, 94, 91, 88, 84, 74, 71, 68, 61, 55, 45, 36, 29, 21, -107]}, "positions_Å": {"the saddle": "Si76 -0.44 1.12 12.40; O100 -0.12 1.63 13.92; H104 0.83 1.75 14.11; Mo113 -1.26 0.91 16.28; C114 0.53 -0.99 15.20; O115 0.90 -2.03 15.47; C116 -0.21 2.63 16.67; O117 0.32 3.63 16.83; C118 -0.14 -0.12 17.67; O119 0.35 -0.63 18.57; C120 -2.68 2.12 15.50; O121 -3.59 2.81 15.35; C122 -2.44 -0.66 15.73; O123 -3.19 -1.47 15.43; C124 -2.36 1.15 17.85; O125 -3.03 1.30 18.78", "the surface after the step": "Si76 -0.42 1.10 12.34; O100 -0.10 1.69 13.85; H104 0.85 1.89 14.01; Mo113 -1.05 1.19 15.91; C116 -0.03 2.82 16.62; O117 0.48 3.76 17.02; C118 0.53 -0.09 16.30; O119 1.38 -0.80 16.59; C120 -2.65 2.39 15.70; O121 -3.59 3.05 15.69; C122 -2.22 -0.36 15.28; O123 -2.96 -1.20 15.04; C124 -1.70 0.81 17.72; O125 -2.09 0.59 18.78"}}], "rates": {"about": "Rates are by transition-state theory, from each named method's energies on r²SCAN+rVV10's structures, with a value for each temperature. The spread is the range of the methods' logarithms. rev-vdW-DF2 and optB88-vdW are close kin, so their agreement shows little. Gases are ideal, with their translation, rigid rotation, symmetry number and spin. Calculated vibrations are r²SCAN+rVV10's harmonic ones, of the whole molecule and of the surface's light atoms that it engages. A small imaginary one counts as real, and any under 50 cm⁻¹ is raised to that. Every site is taken to cover 0.2 nm², to match the calculated one, to ignore its neighbours and to trap each molecule that strikes it while it's empty. Desorption follows from that by detailed balance. “At once” marks a constant over kT/h, about 10¹³ s⁻¹, where this theory fails and no spread is given. A reaction's rate is how fast an unreacted site is converted for good, if that were its only reaction. A product can fall back until its by-product leaves, or until a further step uses it up, which is assumed to take a second. Only the time that a site spends unreacted is counted, so a rate can exceed that step's. The rate includes the wait for a molecule, so it can't exceed the collisions, and methods that all reach that limit may still differ on the barrier. Tunnelling, other conformers and a weakly bound molecule's free gliding are left out, so the spread isn't the whole error. These are single steps on an ideal face, and not rates of growth.", "celsius": [150, 250, 350, 450], "gas_pressure_Pa": 10, "log10_collisions_with_a_site_per_second": [4.2, 4.2, 4.1, 4.1], "the_whole_molecule": {"vibrations": "calculated", "entropy_of_adsorption_J_per_mol_K_at_250_C_and_1_bar": -167, "desorption": {"log10_prefactor_per_second_at_250_C": 16.7, "arrhenius_activation_energy_eV_at_250_C": {"r²SCAN+rVV10": 0.44, "optB88-vdW": 0.55, "HSE06-D3(BJ)": 0.5, "ωB97M-V": 0.46}, "log10_rate_constant_per_second": {"r²SCAN+rVV10": [11.4, 12.4, 13.1, "at once"], "rev-vdW-DF2": [12.9, "at once", "at once", "at once"], "optB88-vdW": [10.0, 11.3, 12.2, 12.7], "HSE06-D3(BJ)": [10.7, 11.9, 12.6, 13.1], "ωB97M-V": [11.2, 12.3, 12.9, "at once"], "spread": [2.9, null, null, null]}}, "log10_share_of_sites_taken_if_it_did_not_react": {"r²SCAN+rVV10": [-7.2, -8.2, -8.9, -9.4], "rev-vdW-DF2": [-8.7, -9.5, -10.0, -10.3], "optB88-vdW": [-5.8, -7.2, -8.0, -8.7], "HSE06-D3(BJ)": [-6.5, -7.7, -8.5, -9.1], "ωB97M-V": [-7.0, -8.1, -8.8, -9.3], "spread": [2.9, 2.3, 2.0, 1.6]}}, "reactions": [{"equation": "Mo(CO)₆ → Mo(CO)₅* + CO", "vibrations": "calculated", "over_its_transition_state_from_the_bound_molecule": {"log10_prefactor_per_second_at_250_C": 13.0, "arrhenius_activation_energy_eV_at_250_C": {"r²SCAN+rVV10": 1.3, "rev-vdW-DF2": 1.32, "optB88-vdW": 1.27, "HSE06-D3(BJ)": 1.32, "ωB97M-V": 1.31}, "log10_rate_constant_per_second": {"r²SCAN+rVV10": [-2.5, 0.5, 2.5, 3.9], "rev-vdW-DF2": [-2.7, 0.3, 2.4, 3.8], "optB88-vdW": [-2.2, 0.7, 2.7, 4.1], "HSE06-D3(BJ)": [-2.8, 0.2, 2.3, 3.8], "ωB97M-V": [-2.6, 0.4, 2.4, 3.9], "spread": [0.6, 0.5, 0.4, 0.3]}}, "log10_reverse_rate_constant_per_second": {"r²SCAN+rVV10": [5.4, 6.6, 7.4, 8.0], "rev-vdW-DF2": [5.5, 6.7, 7.4, 8.0], "optB88-vdW": [5.0, 6.3, 7.1, 7.7], "HSE06-D3(BJ)": [4.5, 5.8, 6.7, 7.4], "ωB97M-V": [3.9, 5.3, 6.3, 7.0], "spread": [1.6, 1.4, 1.1, 1.0]}, "desorption_of_its_by_product": {"log10_prefactor_per_second_at_250_C": 13.8, "arrhenius_activation_energy_eV_at_250_C": {"r²SCAN+rVV10": 0.1, "optB88-vdW": 0.15, "HSE06-D3(BJ)": 0.11, "ωB97M-V": 0.11}, "log10_rate_constant_per_second": {"r²SCAN+rVV10": [12.6, 12.8, 13.0, 13.0], "rev-vdW-DF2": ["at once", "at once", "at once", "at once"], "optB88-vdW": [12.0, 12.4, 12.6, 12.7], "HSE06-D3(BJ)": [12.5, 12.7, 12.9, 13.0], "ωB97M-V": [12.5, 12.7, 12.9, 13.0]}}, "log10_chance_that_a_colliding_molecule_reacts_before_it_leaves": {"r²SCAN+rVV10": [-13.9, -11.9, -10.6, -9.6], "rev-vdW-DF2": [-15.5, -13.3, -11.7, -10.6], "optB88-vdW": [-12.2, -10.6, -9.5, -8.6], "HSE06-D3(BJ)": [-13.5, -11.6, -10.3, -9.4], "ωB97M-V": [-13.7, -11.8, -10.5, -9.5], "spread": [3.3, 2.7, 2.2, 2.0]}, "log10_rate_per_site_per_second": {"r²SCAN+rVV10": [-9.7, -7.8, -6.5, -5.5], "rev-vdW-DF2": [-11.3, -9.1, -7.6, -6.5], "optB88-vdW": [-8.0, -6.4, -5.3, -4.5], "HSE06-D3(BJ)": [-9.3, -7.5, -6.2, -5.3], "ωB97M-V": [-9.5, -7.7, -6.4, -5.4], "spread": [3.3, 2.7, 2.3, 2.0]}}]}, "run_times": ["placing of the adsorbate's starts, by geometry alone: 4 s on 4 vCPUs (AMD EPYC).", "relaxations with a learned potential, and not DFT, 2 runs (125 atoms): 2 to 59 s each on one shared H100.", "anneals by molecular dynamics, and relaxations with a learned potential, and not DFT, 2 runs (123 to 125 atoms): 27 to 71 s each on one shared H100.", "search for poses with the learned potential PET-MAD-S 1.6.0 and D3 (125 atoms): 1,673 s on 16 vCPUs (AMD EPYC).", "r²SCAN+rVV10 relaxation, with the learned potential PET-MAD choosing the steps, 10 runs (112 to 125 atoms): 41 to 450 s each on 16 vCPUs (AMD EPYC, Intel Xeon).", "r²SCAN+rVV10 single point, with a search for lower electronic states, 8 runs (112 to 125 atoms): 53 to 264 s each on 16 vCPUs (AMD EPYC, Intel Xeon).", "r²SCAN+rVV10 relaxation of a molecule in the DFT code, with the learned potential PET-MAD choosing the steps, 2 runs (2 to 13 atoms): 25 to 85 s each on 8 vCPUs (AMD EPYC, Intel Xeon).", "r²SCAN+rVV10 single point of a molecule in the DFT code, with a search for lower electronic states, 2 runs (2 to 13 atoms): 26 to 46 s each on 8 vCPUs (AMD EPYC, Intel Xeon).", "search for the step's paths with the learned potential PET-MAD and D3(BJ) (125 atoms): 4,690 s on 16 vCPUs (AMD EPYC).", "first guesses at the step's saddles with the learned potential PET-MAD and D3(BJ) (125 atoms): 461 s on 16 vCPUs (Intel Xeon).", "searches for saddles and their ends with a learned potential, and not DFT, 3 runs (125 atoms): 51 to 290 s each on one shared H100.", "turning groups about their bonds, with no energies: 3 s on 4 vCPUs (Intel Xeon).", "checks of the proposed structures with the learned potential PET-MAD and D3(BJ) (125 atoms): 200 s on 8 vCPUs (AMD EPYC).", "r²SCAN+rVV10 search for saddles and their ends in the DFT code, with the learned potential PET-MAD choosing the steps (125 atoms): 4,719 s on 32 vCPUs (Intel Xeon).", "rev-vdW-DF2 single point of a molecule in the DFT code, with a search for lower electronic states, 2 runs (2 to 13 atoms): 23 to 25 s each on 8 vCPUs (AMD EPYC, Intel Xeon).", "optB88-vdW single point of a molecule in the DFT code, with a search for lower electronic states, 2 runs (2 to 13 atoms): 22 to 25 s each on 8 vCPUs (AMD EPYC, Intel Xeon).", "HSE06-D3(BJ) single point of a molecule in the DFT code, with a search for lower electronic states (13 atoms): 9 s on one H200.", "ωB97M-V single point of a molecule in the DFT code, with a search for lower electronic states (13 atoms): 17 s on one H200.", "HSE06-D3(BJ) single point of a molecule in the DFT code, with a search for lower electronic states (2 atoms): 16 s on 8 vCPUs (Intel Xeon).", "ωB97M-V single point of a molecule in the DFT code, with a search for lower electronic states (2 atoms): 47 s on 8 vCPUs (Intel Xeon).", "rev-vdW-DF2 single point, with a search for lower electronic states, 2 runs (112 to 125 atoms): 82 to 120 s each on 16 vCPUs (AMD EPYC).", "optB88-vdW single point, with a search for lower electronic states, 2 runs (112 to 125 atoms): 38 to 63 s each on 16 vCPUs (AMD EPYC).", "HSE06-D3(BJ) single point, with a search for lower electronic states, 2 runs (112 to 125 atoms): 205 to 506 s each on 16 vCPUs (AMD EPYC, Intel Xeon).", "ωB97M-V single point, with a search for lower electronic states, 2 runs (112 to 125 atoms): 450 to 2,684 s each on 16 vCPUs (AMD EPYC, Intel Xeon).", "rev-vdW-DF2 single points on 4 structures in the DFT code, with a search for lower electronic states (125 atoms): 558 s on 16 vCPUs (Intel Xeon).", "optB88-vdW single points on 4 structures in the DFT code, with a search for lower electronic states (125 atoms): 526 s on 16 vCPUs (Intel Xeon).", "HSE06-D3(BJ) single points on 4 structures in the DFT code, with a search for lower electronic states (125 atoms): 1,705 s on 16 vCPUs (Intel Xeon).", "ωB97M-V single points on 4 structures in the DFT code, with a search for lower electronic states (125 atoms): 10,836 s on 16 vCPUs (Intel Xeon).", "r²SCAN+rVV10 force constants by finite differences in the DFT code, 7 runs (112 to 125 atoms): 193 to 2,656 s each on 16 vCPUs (AMD EPYC, Intel Xeon).", "r²SCAN+rVV10 force constants by finite differences in the DFT code, 2 runs (2 to 13 atoms): 69 to 432 s each on 8 vCPUs (AMD EPYC, Intel Xeon)."]}